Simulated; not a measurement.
{"formula": "BaYFe4O7", "space_group": "P2_1", "property": "orbital make-up of the electronic states", "method": {"name": "r²SCAN+U (U = 2.5 eV on Fe), with Löwdin's projections of the states", "program": "our DFT code", "known_error": "In our tests on eleven compounds of Cr to Ni, VASP's U, which acts on other orbitals than our DFT code's, gave the d states 1 to 9 points more of the valence edge, in one made the lowest empty state another band's, and moved the d states' centre up by up to 0.4 eV and the anion's p down by up to 0.6 in the five where those were compared, while another choice of orbitals often changes a share by 10 to 60% of itself."}, "notes": ["Our DFT code projects the states on free atoms' orbitals, made orthogonal by Löwdin's method, and our own script averages over energy, so counts and shares are approximate.", "A shell's centre is the mean energy of the middle 80% of its filled states, over all its element's atoms, and its marks are the means around their 10% and 90% points. Its count includes its share of the bonds, so a formally empty shell has one too.", "What a shell has below the lowest energy that is counted, as in the 2s bands of N, O and F, is left out, so its count can be short.", "Energies are from the valence-band top, and states are counted down to −12 eV, or −17 for Ba 5p. A shell may have gaps between its marks, so its centre is a mean and needn't be a level. Weight in a distant band can pull a mark far out, and the centre too.", "The U lowers the filled states of the shell that it acts on and raises the empty ones, so these figures depend on its size.", "The shares of the highest filled and the lowest empty state are means over any states that are degenerate with them. Those within 0.3 eV can differ, since a flatter band nearby can outweigh that state.", "The rest of the states lies in shells that aren't named, such as most elements' outer s, or in no orbital, as between the atoms. Most metals' empty p shells aren't projected on, so their neighbours' counts and shares take in part of that weight.", "The empty d shell of Ba is projected on for the shares, and not for the counts.", "The d shells of Ba and Y are wide enough to take in part of the neighbours' states, so their weight in the filled states can be too high.", "These states are calculated without spin–orbit coupling, which would split Ba 5p.", "The remaining notes are on the crystal's structure and ground state.", "In our tests on oxides, the gap in r²SCAN with a U missed measured ones by 0.5 eV on average, and was about as often too wide as too narrow.", "r²SCAN+U can choose the wrong magnetic order, or give one to a crystal that really has none.", "With a U, an order of the d orbitals can distort a crystal far more than it really does."], "caution": "The crystal's structure or ground state is in some doubt; see the notes after the results.", "values": {"filled_shells": {"Ba 5p": {"electrons_per_atom": 5.9, "centre_eV": -12.58, "lower_mark_eV": -12.7, "upper_mark_eV": -12.0}, "Y 4d": {"electrons_per_atom": 1.2, "centre_eV": -4.27, "lower_mark_eV": -6.0, "upper_mark_eV": -2.1}, "Fe 3d": {"electrons_per_atom": 6.1, "centre_eV": -4.25, "lower_mark_eV": -7.3, "upper_mark_eV": -0.8}, "O 2p": {"electrons_per_atom": 5.2, "centre_eV": -3.9, "lower_mark_eV": -6.0, "upper_mark_eV": -1.9}}, "shares_within_0.3_eV_of_the_valence_band_top_percent": {"Fe 3d": 83, "O 2p": 14, "Y 4d": 1, "the rest": 2}, "shares_within_0.3_eV_of_the_conduction_band_bottom_percent": {"Fe 3d": 82, "O 2p": 11, "Y 4d": 2, "Ba 5d": 1, "the rest": 4}, "shares_of_the_highest_filled_state_percent": {"Fe 3d": 82, "O 2p": 15, "Ba 5d": 1, "the rest": 2}, "shares_of_the_lowest_empty_state_percent": {"Fe 3d": 81, "O 2p": 11, "Y 4d": 2, "the rest": 6}, "other_spins_edge_below_the_valence_band_top_eV": 0.08, "other_spins_edge_above_the_conduction_band_bottom_eV": 0.2, "top_and_bottom_have_opposite_spins": true}, "structure": {"cell": {"a": 6.266, "b": 9.175, "c": 6.293, "beta": 91}, "sites": [["Ba", "2a", 0.231, 0, 0.2657], ["Y", "2a", 0.2461, 0.2522, 0.7521], ["Fe", "2a", 0.0088, 0.8739, 0.768], ["Fe", "2a", 0.2433, 0.6263, 0.4941], ["Fe", "2a", 0.2835, 0.63, 0.9729], ["Fe", "2a", 0.4971, 0.87, 0.7302], ["O", "2a", 0.029, 0.2422, 0.4579], ["O", "2a", 0.0482, 0.7785, 0.0344], ["O", "2a", 0.219, 0.4961, 0.74], ["O", "2a", 0.2377, 0.495, 0.2322], ["O", "2a", 0.2441, 1, 0.7195], ["O", "2a", 0.4381, 0.2194, 0.0564], ["O", "2a", 0.4573, 0.776, 0.4374]], "relaxed_in": "r²SCAN+U (U = 2.5 eV on Fe)", "starting_structure": "a calculated one from the Materials Project"}, "ground_state": {"method": "r²SCAN+U", "program": "our DFT code", "energy_above_hull_meV_per_atom": 39, "magnetic_order": "ferrimagnetic"}, "notes_on_the_results": {"notes": ["The highest energy at which Ba 5p holds most of the states is −12.39 eV, and the next band begins 4.60 eV above that.", "The remaining notes are on the crystal's structure and ground state.", "The crystal's relaxation began in space group F-43m with 13 atoms in the primitive cell, and didn't keep that symmetry.", "The lowest calculated mixture of competing phases rests on the fitted energy of Fe, with which that metal's compounds are usually off by 0.1 eV for each of its atoms, and seldom by over 0.3. Alloys and other metal-rich compounds of Fe are left out in r²SCAN+U, and one of them might lower the mixture.", "The electrons with a U may settle in several states, and this is the lowest that a search found in this cell."]}, "run_times": {"this_property": ["Our DFT code, r²SCAN+U single point with density of states, 2 runs (26 atoms, 48 k-points, 486-point k-mesh for the density of states, spin-polarised): 4.7 to 4.9 min each on 16 vCPUs (AMD EPYC).", "Of these, the runs added for the analysis of the shells (methods run: r²SCAN+U) used 78 vCPU-minutes.", "Of these, the runs added for the analysis of the band edges (methods run: r²SCAN+U) used 74 vCPU-minutes.", "A calculation may also rest on runs that weren't added for it."]}}